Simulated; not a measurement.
{"material": "amorphous Si₄O₅N₂", "defect": "Ir in place of Si", "method": "These results are calculated by density functional theory, in the hybrid HSE06 unless a key names another functional. The film is modelled by 6 periodic cells, with no surface, which were chosen from 32 for a low energy, a wide gap and few dangling bonds. First learned NEP potentials quenched them from the melt at about 4 K/ps and a chosen density, with springs against gas molecules, and the learned PET-MAD-S 1.6 annealed those. r²SCAN then aged each by keeping whichever of over 100 local disturbances lowered it, and r²SCAN+rVV10 relaxed it to zero stress. Plain r²SCAN then relaxed its atoms once more. Each site is a random Si atom of a cell. The film only relaxes about the defect, and isn't melted or annealed with it, so an impurity that was there during growth may be bonded otherwise. Our plane-wave PAW DFT code relaxed each charge at fixed volume and spin, first in r²SCAN (500 eV) from distorted starts and from the neighbouring charges' structures, and then in HSE06 (450 eV) from the best of those, at the k-point (¼, ¼, ¼), with Γ too for the band edges. Spin–orbit coupling and zero-point motion are left out. Charged cells have Kumagai and Oba's correction, and vertical levels that of Gake et al., both in our own code, with the film's dielectric constants from perturbation theory in r²SCAN, at Γ in one to three of its cells.", "known_error": "In our tests, mostly on vacancies, H and main-group guests in oxides and nitrides, a site's thermodynamic level in HSE06 moved by 0.05 eV in VASP at the same structures (root mean square), by 0.2 in a cell four times as large, and by 0.2 with 60% more starts, which moved a mean of six sites by 0.1. Most hardly moved, and a few by 1 eV or more. Those starts moved HSE06's vertical levels by 0.4 eV, and formation energies in both HSE06 and r²SCAN by 0.2, apart from two sites in Si₃N₄. Where we compared them, HSE06's gaps of such cells lay from about 1.5 eV under measured ones (SiO₂ and AlN) to about 1 over (Nb₂O₅), so whether a level near an edge is in a real film's gap isn't settled.", "check_against_measurements": "We found no measured level of an identified defect in an amorphous nitride. In HSE06, eleven vertical levels in amorphous oxides were 0.9 eV from measured absorption, photoemission and detrapping energies (root mean square), which misses our bar of 0.6, though an absorption also has the attraction that these leave out. The error in a change was 1.2 eV, against 2.1 for predicting none. HSE06's thermodynamic levels in two silicate glasses failed against redox potentials in melts: under 80% of pairs were in order, and changes were worse than predicting none. A melt compensates each charge and these cells don't, and the errors follow the defect's charge, by about 1 eV for each unit.", "warnings": ["Some of these results are doubtful; see the notes after them."], "definitions": "A level is the Fermi level at which two relaxed charges are equal in energy, whatever barrier lies between them. A vertical level keeps the atoms of its first charge, and has no attraction between electron and hole. Each method's edges are its own highest filled and lowest empty levels of the same cell with nothing added. They can be tail states, and they and the film's own traps can lie on the miscoordinated atoms that a fast quench leaves. U is the level at which a charge gains an electron less that at which it loses one. It is given only at sites where every carrier is on or beside the defect, and the spin on the Ir changes in both steps with no bond between anions made or broken, so its mean needn't be the difference of the mean levels. A carrier counts as spread if under about half of it lies in a sphere of 15 atoms' volume. So small a cell can't hold a shallow, hydrogen-like state. A state with no unpaired electron is spin-restricted. Each method has its own state of each charge, which is the lowest that it found, except that one with a spread carrier has to be 0.7 eV lower to count, and one with a carrier trapped elsewhere 0.5 eV. Charges that weren't tried can be lower, as the film itself can trap further carriers. A bond is any contact within 0.45 Å of the covalent radii's sum that no third atom bridges at over 80°. Formation energies have the Fermi level at the method's own valence edge, and exchange atoms with fcc Ir and Si. They leave out what the glass itself gained, where undoing the defect shows a gain. If the Ir held all the change, its formal valence would be the charge plus 4. An atom's spin or share is that in its Voronoi cell.", "charges_tried": ["+1", "0", "−1", "−2"], "charges_left_out_as_too_large_for_the_cell": ["−3"], "site": "5 of 6", "place_angstrom": [9.7, 7.01, 8.34], "bonds_of_the_Si_that_was_there_in_r2scan": "N at 1.60, N at 1.72, N at 1.72, O at 1.79 Å", "the_host_cells_atoms_by_number_of_bonds_in_r2scan": {"N": {"2": 1, "3": 19}, "O": {"2": 49, "3": 1}, "Si": {"4": 40}}, "structure_before_relaxing_made_from_the_r2scan_host": {"lattice_angstrom": [[11.436, -0.091, 0.064], [-0.092, 11.406, 0.148], [0.065, 0.148, 11.152]], "positions_angstrom": {"N1": [10.45, 8.49, 7.92], "N2": [9.74, 11.21, 1.17], "N3": [2.96, 6.52, 1.05], "N4": [5.6, 7.33, 1.32], "N5": [2.16, 5.39, 9.82], "N6": [3.51, 3.82, 0.92], "N7": [4.33, 5.38, 3.16], "N8": [11.22, 1.05, 9.98], "N9": [2.45, 9.31, 1.1], "N10": [0.33, 5.61, 5.06], "N11": [7.03, 7.51, 9.93], "N12": [4.31, 1.19, 1.29], "N13": [8.2, 6.93, 7.5], "N14": [7.2, 0.73, 1.1], "N15": [5.28, 9.98, 1.99], "N16": [6.26, 11.31, 6.02], "N17": [2.19, 2.65, 9.19], "N18": [9.1, 6.66, 4.91], "N19": [1.09, 6.95, 7.54], "N20": [9.8, 6.37, 9.81], "O21": [4.19, 5.6, 5.84], "O22": [6.23, 3.07, 0.58], "O23": [2.22, 8.06, 9.94], "O24": [4.86, 5.73, 10.52], "O25": [0.94, 4.33, 7.57], "O26": [7.29, 8.11, 3.23], "O27": [6.69, 2.39, 7.07], "O28": [11.41, 8.08, 5.4], "O29": [8.11, 5.45, 2.86], "O30": [5.93, 6.0, 7.82], "O31": [3.61, 6.83, 8.09], "O32": [10.62, 11.05, 7.28], "O33": [7.74, 1.95, 4.75], "O34": [1.38, 9.65, 6.94], "O35": [5.77, 0.77, 3.4], "O36": [5.89, 3.79, 4.95], "O37": [8.21, 4.31, 6.11], "O38": [3.22, 10.98, 3.24], "O39": [0.96, 0.05, 1.4], "O40": [11.27, 3.72, 9.96], "O41": [10.38, 4.05, 3.48], "O42": [2.35, 0.18, 10.29], "O43": [8.47, 3.08, 1.95], "O44": [10.83, 7.11, 2.96], "O45": [11.01, 2.24, 1.1], "O46": [3.73, 8.16, 3.11], "O47": [1.71, 4.38, 3.02], "O48": [0.44, 7.33, 0.61], "O49": [10.23, 5.76, 7.17], "O50": [0.22, 10.03, 10.8], "O51": [4.71, 2.51, 9.94], "O52": [1.6, 0.58, 7.84], "O53": [6.08, 8.7, 7.55], "O54": [3.87, 2.71, 3.37], "O55": [4.31, 1.54, 7.54], "O56": [10.2, 5.16, 1.26], "O57": [7.99, 11.05, 3.52], "O58": [0.58, 2.87, 4.9], "O59": [8.27, 10.01, 7.29], "O60": [7.67, 9.54, 1.24], "O61": [1.11, 0.33, 5.26], "O62": [4.05, 4.14, 7.96], "O63": [9.16, 7.47, 0.86], "O64": [9.38, 10.39, 9.61], "O65": [6.46, 6.28, 4.73], "O66": [7.49, 5.68, 11.44], "O67": [6.15, 11.28, 8.44], "O68": [10.83, 0.9, 3.4], "O69": [8.9, 2.52, 10.7], "O70": [1.83, 1.58, 3.05], "Si71": [0.71, 1.43, 4.19], "Si72": [5.82, 1.01, 7.18], "Si73": [3.29, 4.06, 2.65], "Si74": [7.16, 3.13, 5.7], "Si75": [1.98, 7.77, 0.42], "Si76": [6.14, 6.56, 11.08], "Si77": [6.46, 8.71, 1.93], "Si78": [10.53, 6.76, 1.38], "Si79": [0.43, 4.24, 4.03], "Si80": [8.2, 10.95, 1.85], "Si81": [5.21, 5.24, 4.64], "Si82": [10.77, 6.86, 4.54], "Si83": [9.67, 10.0, 8.05], "Si84": [0.43, 5.59, 6.76], "Si85": [7.76, 6.69, 3.84], "Si86": [3.83, 2.69, 8.61], "Si87": [10.4, 10.98, 10.72], "Si88": [2.21, 6.85, 8.86], "Si89": [10.54, 2.49, 10.7], "Si90": [0.77, 11.15, 6.87], "Si91": [4.67, 2.62, 0.38], "Si92": [5.69, 0.29, 1.81], "Si93": [3.62, 9.64, 2.38], "Si94": [8.71, 5.83, 6.33], "Si95": [0.4, 8.38, 6.9], "Si96": [3.38, 1.22, 2.77], "Si97": [1.27, 4.06, 9.17], "Si98": [7.68, 2.35, 0.74], "Si99": [6.68, 10.19, 7.3], "Si100": [4.44, 5.62, 7.44], "Si101": [7.05, 0.5, 4.37], "Si102": [8.53, 6.79, 10.74], "Si103": [6.75, 7.35, 8.24], "Si104": [4.18, 6.84, 2.22], "Si105": [1.48, 10.52, 0.4], "Si106": [1.43, 1.13, 9.33], "Si107": [9.27, 4.42, 2.36], "Si108": [3.35, 5.38, 11.11], "Si109": [11.04, 0.76, 1.8], "Ir110": [9.7, 7.01, 8.34]}}, "gap_in_hse06_ev": 5.08, "gap_in_r2scan_ev": 4.14, "levels": [{"charges": "+1/0", "above_valence_edge_in_hse06_ev": 0.36, "below_conduction_edge_in_hse06_ev": 4.73, "above_valence_edge_in_r2scan_ev": -0.07}, {"charges": "0/−1", "above_valence_edge_in_hse06_ev": 2.39, "below_conduction_edge_in_hse06_ev": 2.7, "above_valence_edge_in_r2scan_ev": 1.84}, {"charges": "−1/−2", "above_valence_edge_in_hse06_ev": 4.53, "below_conduction_edge_in_hse06_ev": 0.56, "above_valence_edge_in_r2scan_ev": 3.76}], "vertical_levels": [{"from_charge": "+1", "to_charge": "0", "above_valence_edge_in_hse06_ev": 1.6, "below_conduction_edge_in_hse06_ev": 3.48}, {"from_charge": "0", "to_charge": "+1", "above_valence_edge_in_hse06_ev": -0.93, "below_conduction_edge_in_hse06_ev": 6.01, "notes_on_hse06": ["Here it lies within the valence band."]}, {"from_charge": "0", "to_charge": "−1", "above_valence_edge_in_hse06_ev": 3.24, "below_conduction_edge_in_hse06_ev": 1.85}, {"from_charge": "−1", "to_charge": "0", "above_valence_edge_in_hse06_ev": 1.54, "below_conduction_edge_in_hse06_ev": 3.54}, {"from_charge": "−1", "to_charge": "−2", "above_valence_edge_in_hse06_ev": 6.12, "below_conduction_edge_in_hse06_ev": -1.03, "notes_on_hse06": ["Here it lies within the conduction band."]}, {"from_charge": "−2", "to_charge": "−1", "above_valence_edge_in_hse06_ev": 2.53, "below_conduction_edge_in_hse06_ev": 2.55}], "u_by_charge_in_hse06_ev": {"0": 2.03, "−1": 2.14}, "states_in_hse06": [{"charge": "+1", "unpaired_electrons": 0, "carriers": "on or beside the defect", "lowest_of_the_charges_tried_at_fermi_levels": "below 0.36 eV", "formation_energy_in_r2scan_ev": 5.72, "correction_included_in_hse06_ev": 0.55, "bonds_of_the_added_Ir": "N at 1.64, N at 1.88, N at 1.89, Si at 2.33 Å", "other_minima": [{"uncorrected_energy_over_this_in_hse06_ev": 0.1, "unpaired_electrons": 0}, {"uncorrected_energy_over_this_in_hse06_ev": 0.31, "unpaired_electrons": 2}], "unpaired_electrons_tried_in_either_method": [0, 2, 4], "starts": {"HSE06": 3, "r²SCAN": 21}, "largest_force_ev_per_angstrom": 0.045, "relaxed_positions_of_atoms_that_moved_over_0.15_angstrom": {"N1": [10.53, 8.67, 8.09], "N11": [6.84, 7.72, 9.9], "N13": [8.27, 6.66, 7.76], "N18": [9.03, 6.59, 5.06], "N20": [10.44, 6.03, 9.84], "O25": [1.16, 4.34, 7.51], "O28": [11.21, 8.12, 5.49], "O37": [8.07, 4.25, 6.16], "O44": [10.6, 7.24, 3.02], "O49": [10.27, 5.22, 7.07], "O53": [6.22, 8.61, 7.34], "O56": [10.1, 5.32, 1.22], "O63": [9.3, 7.68, 0.63], "O66": [7.56, 5.94, 11.33], "Si83": [9.68, 10.17, 8.09], "Si94": [8.82, 5.62, 6.46], "Si102": [8.35, 7.22, 10.67], "Ir110": [9.76, 7.12, 8.82]}}, {"charge": "0", "unpaired_electrons": 1, "carriers": "on or beside the defect", "lowest_of_the_charges_tried_at_fermi_levels": "above 0.36 eV and below 2.39 eV", "formation_energy_in_r2scan_ev": 5.66, "bonds_of_the_added_Ir": "N at 1.73, N at 1.86, N at 1.88 Å", "atoms_with_most_spin": [{"atom": "Ir110", "spin": 0.52}, {"atom": "N20", "spin": 0.36, "from_the_added_atom_angstrom": 1.7, "bonds": "Ir at 1.73, Si at 1.76 Å"}], "unpaired_electrons_tried_in_either_method": [1, 3, 5], "starts": {"HSE06": 1, "r²SCAN": 17}, "largest_force_ev_per_angstrom": 0.018, "relaxed_positions_of_atoms_that_moved_over_0.15_angstrom": {"N1": [10.64, 8.82, 8.06], "N10": [0.43, 5.72, 5.0], "N13": [8.23, 6.77, 7.54], "N20": [9.88, 6.18, 9.91], "O25": [1.13, 4.36, 7.54], "O28": [11.26, 8.13, 5.46], "O32": [10.68, 11.25, 7.22], "O34": [1.42, 9.68, 6.76], "O37": [8.06, 4.28, 6.08], "O44": [10.73, 7.22, 2.99], "O49": [10.25, 5.15, 7.01], "O52": [1.67, 0.43, 7.96], "O61": [1.26, 0.5, 5.32], "O64": [9.36, 10.62, 9.61], "Si83": [9.73, 10.25, 8.07], "Si94": [8.84, 5.65, 6.38], "Ir110": [9.66, 7.31, 8.61]}}, {"charge": "−1", "unpaired_electrons": 0, "carriers": "on or beside the defect", "lowest_of_the_charges_tried_at_fermi_levels": "above 2.39 eV and below 4.53 eV", "formation_energy_in_r2scan_ev": 7.49, "correction_included_in_hse06_ev": 0.17, "bonds_of_the_added_Ir": "N at 1.80, N at 1.88, N at 1.91 Å", "other_minima": [{"uncorrected_energy_over_this_in_hse06_ev": 0.77, "unpaired_electrons": 2}], "unpaired_electrons_tried_in_either_method": [0, 2, 4], "starts": {"HSE06": 2, "r²SCAN": 18}, "largest_force_ev_per_angstrom": 0.048, "relaxed_positions_of_atoms_that_moved_over_0.15_angstrom": {"N1": [10.67, 8.88, 8.12], "N10": [0.43, 5.74, 5.0], "N13": [8.18, 6.74, 7.45], "N20": [9.84, 6.14, 9.83], "O25": [1.12, 4.37, 7.55], "O28": [11.22, 8.14, 5.47], "O32": [10.67, 11.29, 7.26], "O34": [1.39, 9.68, 6.73], "O37": [8.06, 4.26, 6.03], "O42": [2.36, 0.22, 10.45], "O44": [10.74, 7.23, 2.98], "O49": [10.24, 5.07, 6.97], "O52": [1.67, 0.38, 8.0], "O53": [6.23, 8.7, 7.51], "O59": [8.36, 10.19, 7.26], "O61": [1.25, 0.53, 5.37], "O64": [9.33, 10.65, 9.65], "Si83": [9.72, 10.25, 8.11], "Si94": [8.84, 5.63, 6.37], "Ir110": [9.61, 7.33, 8.51]}}, {"charge": "−2", "unpaired_electrons": 1, "carriers": "on or beside the defect", "lowest_of_the_charges_tried_at_fermi_levels": "above 4.53 eV", "formation_energy_in_r2scan_ev": 11.26, "correction_included_in_hse06_ev": 0.9, "bonds_of_the_added_Ir": "N at 1.92, O at 2.02, N at 2.05, Si at 2.18, O at 2.44 Å", "atoms_with_most_spin": [{"atom": "N20", "spin": 0.56, "from_the_added_atom_angstrom": 1.9, "bonds": "Si at 1.72, Ir at 1.92 Å"}, {"atom": "Ir110", "spin": 0.37}], "other_minima": [{"uncorrected_energy_over_this_in_hse06_ev": 0.23, "unpaired_electrons": 1}], "unpaired_electrons_tried_in_either_method": [1, 3], "starts": {"HSE06": 2, "r²SCAN": 15}, "largest_force_ev_per_angstrom": 0.036, "relaxed_positions_of_atoms_that_moved_over_0.15_angstrom": {"N1": [10.25, 8.72, 8.09], "N2": [9.79, 11.28, 1.29], "N3": [3.14, 6.54, 0.9], "N4": [5.81, 7.25, 1.18], "N7": [4.34, 5.34, 3.01], "N11": [6.14, 7.87, 9.5], "N13": [7.99, 6.51, 7.91], "N15": [5.38, 9.94, 1.85], "N16": [6.11, 11.33, 5.89], "N18": [8.9, 6.59, 5.16], "N19": [0.81, 6.94, 7.61], "N20": [10.29, 6.29, 9.81], "O21": [3.83, 5.53, 5.63], "O23": [2.05, 8.02, 9.95], "O24": [4.92, 5.6, 10.43], "O27": [6.53, 2.29, 7.06], "O28": [11.09, 8.09, 5.56], "O30": [5.65, 6.12, 7.29], "O31": [3.34, 6.79, 7.96], "O32": [10.57, 11.28, 7.38], "O33": [7.54, 2.02, 4.69], "O34": [1.17, 9.59, 6.92], "O35": [5.65, 0.76, 3.27], "O36": [5.66, 3.79, 5.02], "O37": [7.97, 4.26, 6.16], "O38": [3.34, 10.9, 3.16], "O42": [2.41, 0.25, 10.43], "O44": [10.6, 7.08, 3.13], "O46": [3.93, 8.09, 2.98], "O48": [0.65, 7.22, 1.01], "O49": [10.1, 5.18, 7.17], "O52": [1.63, 0.37, 8.02], "O53": [6.34, 8.65, 6.93], "O54": [3.96, 2.75, 3.22], "O55": [4.14, 1.54, 7.44], "O56": [10.12, 5.29, 1.29], "O59": [8.18, 10.46, 7.4], "O61": [1.15, 0.43, 5.45], "O63": [9.55, 7.88, 0.88], "O64": [9.38, 10.53, 9.77], "O65": [6.24, 6.29, 4.64], "O66": [7.52, 5.86, 10.61], "O67": [5.82, 11.12, 8.27], "O68": [10.97, 0.96, 3.49], "O70": [2.04, 1.46, 3.25], "Si71": [0.85, 1.47, 4.3], "Si72": [5.62, 0.94, 7.09], "Si74": [6.95, 3.13, 5.73], "Si76": [6.11, 6.74, 10.68], "Si77": [6.59, 8.64, 1.86], "Si78": [10.56, 6.86, 1.5], "Si81": [5.04, 5.23, 4.57], "Si82": [10.57, 6.83, 4.7], "Si83": [9.57, 10.22, 8.12], "Si84": [0.22, 5.53, 6.84], "Si85": [7.66, 6.65, 3.96], "Si87": [10.46, 11.05, 10.85], "Si88": [1.99, 6.83, 8.85], "Si92": [5.72, 0.24, 1.66], "Si93": [3.75, 9.58, 2.29], "Si94": [8.66, 5.67, 6.62], "Si95": [0.09, 8.38, 7.06], "Si96": [3.57, 1.18, 2.78], "Si99": [6.62, 10.21, 7.13], "Si100": [4.16, 5.63, 7.22], "Si101": [6.92, 0.56, 4.31], "Si102": [8.6, 6.48, 9.53], "Si103": [6.48, 7.36, 7.98], "Si104": [4.37, 6.79, 2.06], "Ir110": [9.9, 8.16, 10.03]}}], "notes_on_the_results": {"warnings": ["HSE06 often shares a hole between two O in silica, as at five of our six sites of Al there, where spin resonance finds it on one."]}}